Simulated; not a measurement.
{"formula": "Nb2RuAl3", "space_group": "P6_3/mmc", "property": "orbital make-up of the electronic states", "method": {"name": "r²SCAN, with Löwdin's projections of the states", "program": "our DFT code", "known_error": "In our tests on 61 crystals, our DFT code and VASP agreed within 0.05 eV on a centre and 1 point on a share nine times in ten, but another choice of orbitals often changes a share by 10 to 60% of itself, and typically moves a centre by 0.1 eV, or by 0.3 for an early metal's d and 0.7 for a metal's p."}, "notes": ["Our DFT code projects the states on free atoms' orbitals, made orthogonal by Löwdin's method, and our own script averages over energy, so counts and shares are approximate.", "A shell's centre is the mean energy of the middle 80% of its filled states, over all its element's atoms, and its marks are the means around their 10% and 90% points. Its count includes its share of the bonds, so a formally empty shell has one too.", "Energies are from the Fermi level, and states are counted down to −12 eV, or −17 for Nb 4d and Al 3p. A shell may have gaps between its marks, so its centre is a mean and needn't be a level. Weight in a distant band can pull a mark far out, and the centre too.", "Densities of states are of both spins, and are converged to about 5%, except beside narrow peaks and in dips. Those at the Fermi level are averaged over about 0.1 eV, so beside a steep edge they take in its tail.", "The rest of the states lies in shells that aren't named, such as most elements' outer s, or in no orbital, as between the atoms. Most metals' empty p shells aren't projected on, so their neighbours' counts and shares take in part of that weight."], "values": {"filled_shells": {"Nb 4d": {"electrons_per_atom": 4.3, "centre_eV": -1.77, "lower_mark_eV": -4.6, "upper_mark_eV": -0.4}, "Ru 4d": {"electrons_per_atom": 7.5, "centre_eV": -2.48, "lower_mark_eV": -4.5, "upper_mark_eV": -0.8}, "Al 3p": {"electrons_per_atom": 2.2, "centre_eV": -3.47, "lower_mark_eV": -7.2, "upper_mark_eV": -0.8}}, "states_at_the_fermi_level_per_eV_per_atom": 0.64, "mean_states_per_eV_per_atom_in_ranges_from_the_fermi_level": {"−1.5 to 0 eV": 0.86, "−0.3 to 0 eV": 0.64, "0 to 0.3 eV": 0.57, "0 to 1.5 eV": 0.46}, "shares_at_the_fermi_level_percent": {"Nb 4d": 56, "Ru 4d": 24, "Al 3p": 15, "the rest": 5}, "states_at_the_fermi_level_per_eV_per_atom_of_its_element": {"Nb 4d": 1.06, "Ru 4d": 0.93, "Al 3p": 0.19}}, "structure": {"cell": {"a": 5.174, "c": 7.997}, "sites": [["Nb", "4f", "1/3", "2/3", 0.071], ["Ru", "2a", 0, 0, 0], ["Al", "6h", 0.8315, 0.663, 0.25]], "relaxed_in": "r²SCAN", "starting_structure": "a calculated one from the Alexandria database"}, "ground_state": {"method": "r²SCAN", "program": "our DFT code", "energy_above_hull_meV_per_atom": 23, "magnetic_order": "none"}, "notes_on_the_results": {"notes": ["Within 1.5 eV of the Fermi level the density of states, per eV and atom and averaged over about 0.1 eV, is highest (1.21) at −0.70 eV. Within 1.5 eV of the Fermi level it is lowest (0.32) at +1.20 eV."]}, "run_times": {"this_property": ["Our DFT code, r²SCAN single point with density of states (12 atoms, 320 k-points, 2,025-point k-mesh for the density of states): 9 s on 16 vCPUs (AMD EPYC)."]}}